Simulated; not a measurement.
{"formula": "NaSc(CN2)2", "space_group": "Pbcn", "property": "Bader charges", "method": {"name": "r²SCAN, with Bader's analysis of the density", "program": "our DFT code", "known_error": "In our tests on over 100 crystals, our DFT code's and VASP's mean charges of an element differed by 0.01 e in the median, and by about 0.3 e at most, in perchlorates, where our DFT code's match a calculation with all the electrons."}, "notes": ["A Bader charge is not an oxidation state: in a salt it's usually smaller, and in an alloy it also counts how the atoms share the space.", "Our own script averages the atoms' charges, and gives any maximum of the density on a bond between two like atoms of a non-metal or metalloid to those atoms.", "The remaining notes are on the crystal's structure and ground state.", "The gap in r²SCAN is typically 20 to 30% too narrow, by our tests."], "structure": {"cell": {"a": 9.663, "b": 7.094, "c": 5.919}, "sites": [["Na", "4c", 0, 0.1203, 0.25], ["Sc", "4c", 0, 0.6223, 0.25], ["C", "8d", 0.2446, 0.3716, 0.0903], ["N", "8d", 0.1194, 0.4016, 0.0657], ["N", "8d", 0.1328, 0.1566, 0.614]], "relaxed_in": "r²SCAN", "starting_structure": "a calculated one from the Open Quantum Materials Database"}, "values": {"mean_charges_e": {"Na": 0.88, "Sc": 2.09, "C": 1.79, "N": -1.64}, "mean_basin_volumes_Å3": {"Na": 8.6, "Sc": 8.9, "C": 6.7, "N": 17.6}}, "ground_state": {"method": "r²SCAN", "program": "our DFT code", "energy_above_hull_meV_per_atom": 0, "magnetic_order": "none"}, "run_times": {"this_property": ["Our DFT code, r²SCAN single point with Bader charges (32 atoms, 96 k-points): 10 s on 16 vCPUs (AMD EPYC)."]}}